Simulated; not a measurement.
{"formula": "Na2Sc2TiS6", "space_group": "C2/m", "property": "refractive index and optical absorption", "method": {"name": "r²SCAN by independent particles, moved to HSE06's gap, without excitons, local fields, phonons or spin–orbit coupling", "program": "dft", "known_error": "In our tests on 54 crystals with direct gaps over 1.2 eV, it missed the refractive index measured below the gap by 3% on average, while Abbe numbers were about a quarter too high, and absorption near the edge was often only half the measured."}, "notes": ["The onsets share the error of HSE06's gap. In our tests on 150 semiconductors to which it gave 1 to 4 eV, HSE06 missed the measured gap by 0.3 eV on average, and was up to about 1 eV too narrow in ionic ones.", "The remaining notes are on the crystal's structure and ground state.", "The gap in r²SCAN is typically 20 to 30% too narrow, by our tests."], "values": {"refractive_index_at_long_wavelengths": 2.55, "electronic_permittivity": 6.49, "refractive_index_at_589_nm": 2.97, "refractive_index_at_589_nm_by_polarisation": {"perpendicular to the ab plane": 2.53, "along a": 3.15, "along b": 3.19}, "birefringence_at_long_wavelengths": 0.336, "birefringence_at_589_nm": 0.665, "abbe_number": null, "onset_of_direct_absorption_at_1_per_μm_eV": 2.29, "onset_above_band_gap_eV": 0.41, "onset_of_direct_absorption_at_10_per_μm_eV": 2.37, "direct_absorption_at_589_nm_per_μm": 0, "efficiency_of_an_ideal_solar_cell_0.5_μm_thick_by_direct_absorption_percent": 13.5}, "structure": {"cell": {"a": 6.355, "b": 10.924, "c": 7.009, "beta": 107.79}, "sites": [["Na", "4g", 0, 0.1697, 0], ["Sc", "4h", 0, 0.3331, 0.5], ["Ti", "2c", 0, 0, 0.5], ["S", "4i", 0.2467, 0, 0.2905], ["S", "8j", 0.2311, 0.1598, 0.711]], "relaxed_in": "r²SCAN", "starting_structure": "a calculated one from the Alexandria database"}, "ground_state": {"method": "r²SCAN", "program": "dft", "energy_above_hull_meV_per_atom": 18, "magnetic_order": "none"}, "notes_on_the_results": {"notes": ["Every transition is moved up by 0.78 eV, which makes the least direct gap 2.21 eV, as in HSE06. The band gap in HSE06 is 1.88 eV, and without phonons nothing is absorbed between the two.", "The transition across r²SCAN's least direct gap, at Γ, is weak: its Kane energy 2|p|²/m is 0.19 eV, as a mean over polarisations. That is summed over the 2 transitions within about 0.03 eV of the lowest. The first transition at that point whose mean Kane energy is 1 eV or more lies 0.10 eV higher.", "Some polarisation reaches 1 per μm at 2.27 eV, and at 2.59 eV all of them do, a spread of 0.31 eV. The first polarisation lies along b and the last perpendicular to the ab plane, 90° apart.", "Up to 9 eV, the mean ε₂, smoothed by 0.1 eV, has peaks of 6.6 at 3.3 eV, 5.9 at 4.3 eV and 7.8 at 6.0 eV.", "The mean index rises by 0.2740 from 656 to 486 nm, for an Abbe number of 7.2, which doesn't count, since the crystal absorbs at or near those wavelengths.", "Sunlight (AM1.5G) offers 17.5 mA/cm² above the band gap of 1.88 eV, of which a film 500 nm thick on a mirror, with no reflection at its front, absorbs 9.4 by direct transitions. With only the radiative loss of a perfect absorber with that gap, a film's efficiency would be 13.5%. With so indirect a gap a real film also absorbs with a phonon's help, as silicon does, and could be far more efficient."]}, "run_times": {"this_property": ["HSE06 single point with band energies (11 atoms, 63 k-points, bands at 5 k-points): 23 s on 16 vCPUs (Intel Xeon).", "r²SCAN single point with independent-particle optics (11 atoms, 84 k-points, 104 bands, k·p interpolation between the k-points): 38 s on 4 vCPUs (AMD EPYC).", "r²SCAN single point with independent-particle optics (11 atoms, 84 k-points, 1 k-point for the optics, 32 empty bands): 10 s on 4 vCPUs (AMD EPYC).", "Together these used 9.3 vCPU-minutes."]}}